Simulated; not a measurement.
{"subject": "A step of wet etching: the Ga–P bond of Ga(OH)₂(H₂O)–PH₂, attacked in water by HF, with 2 further water molecules", "context": "The cluster is a free molecule that stands for one site of GaP, with no lattice to hold it. A metal starts with at most four neighbours here, fewer than it has in many solids, and so may react far more easily than its film. Its levels include its uptake of water, which is taken to be fast, so they aren't like for like with a nonmetal's. It can take up only the case's own few waters, which it shares with any second metal, so it may still have too few. The etchant is met in dilute HF. Clusters and etchants are crossed systematically, so this needn't be a workable etch, and one step's rate isn't a film's etch rate.", "cluster_smiles": "[OH][Ga:1]([OH])(<-[OH2])[PH2:2]", "etchant_smiles": "[FH:3]", "numbered_atoms": "1 is the centre, 2 leaves it, and 3 or an atom like it attacks. Protons on N, O, S and halogens are free to move, so the names are of the starting forms.", "total_charge": 0, "method": {"search": "A learned potential (OrbMol-v2), with a correction for the solvent that we fitted to DFT, searched at random for the complexes, intermediates and saddles, with protons passing directly or by way of the other molecules. It kept only paths on which the named etchant breaks the named bond, though a water may bind the centre too, and which leave the cluster's other bonds whole. So an attack by another of the molecules, on another bond or on a capping group may be faster. Most of that search ran on a quicker network that we taught to copy the potential, which then refined the lowest. A second search tried more of the waters on each metal, and other ways of sharing them and their protons, at the minima and saddles of the likelier paths, and a third did so again at those that then seemed to decide the barrier. DFT converged those that seemed clearly lower, and ωB97M-V chose among them. B3LYP-D4 binds each of a metal's ligands about 10 kJ/mol more weakly than ωB97M-V. That, and its liking for H₃O⁺, were then allowed for in choosing those forms, the paths and the side wells. All structures are closed shells, so no path by way of radicals, or of the solid's own electrons and holes, was searched.", "structures_and_vibrations": "B3LYP-D4 in PySCF, in a C-PCM continuum of water with SMD's radii (but at least 2 Å for metals), then converged the lowest candidates, followed each saddle downhill to both its ends by relaxations in short steps, and gave the vibrations, by differences of its forces. Its basis is def2-SVP on H to F, and def2-TZVP on heavier atoms without the main groups' f functions, with diffuse functions on N, chalcogens and halogens. Every structure, vibration and energy here is from DFT or beyond. ", "energies": "Final energies are single points by PySCF, in the def2-TZVPD basis with density fitting, in SMD's continuum of water at 25 °C, with SMD18's radii for Br and I and at least 2 Å for each metal. Elements past Kr have def2's scalar-relativistic core potentials, and there is no other relativity, no spin–orbit coupling and no counterpoise correction. The second continuum is C-PCM, with 1.2 times the van der Waals radii (1.32 Å for H, and at least 2.4 Å for metals) and no surface tensions. The values in a vacuum are on the same structures. There most ions with two or more negative charges don't bind their last electrons, which only the basis holds in. CCSD(T) is a composite estimate of its basis limit in a vacuum, with ωB97M-V's solvation energy added: Hartree–Fock in quadruple zeta, MP2's correlation extrapolated from triple and quadruple zeta (both by PySCF), and Psi4's DLPNO-CCSD(T) less its local MP2 in triple zeta, with its normal cut-offs, but for a tight one on pairs and looser ones on triples. The bases are jun-cc-pV(n+d)Z for H, B to F and Al to Cl, cc-pwCVnZ for the d block, and aug-cc-pwCVnZ less its highest diffuse shell for the heavier p block, with core potentials from Cu on. The d block's outer cores and the heavier p block's d shells are correlated, and other cores are frozen. On 14 small reactions of ours, the local approximation was 0.014 eV (0.6% of their mean size) from canonical CCSD(T) on average, and at most 0.04 eV (3%), and bound every complex a little too weakly.", "charges_and_bond_orders": "Charges, Wiberg's bond orders (both in intrinsic atomic orbitals) and frontier levels are ωB97M-V's in SMD. Atoms are numbered by their lines in that point's own structure, and angles are in degrees.", "free_energies": "A free energy adds to each method's energy the zero-point and thermal terms of a rigid rotor and harmonic oscillator, with Grimme's free-rotor entropy for soft modes, at 1 mol/L. Each state is the lowest arrangement that was found for it, with no symmetry number or entropy of conformers, so values are for one bond. Changes of conformer and of hydrogen bonds, the moves of protons away from an intermediate's centre or within the reactants' and products' complexes, and a metal's uptake of water are all taken to be fast.", "barriers_and_rates": "The barrier is the largest rise in free energy along the path, from the separate reactants, their complex, or any intermediate that is reached before that rise's top. B3LYP-D4, with estimated thermal terms, judges which minima off the path are so reached. But where such a minimum seemed deep enough to raise the barrier, and its way in lay within about 30 kJ/mol of that top, ωB97M-V at 25 °C settles it for all methods. Every method's barrier is along the path that is lowest by ωB97M-V, which needn't be its own lowest. Rates are Eyring's, with no tunnelling or recrossing. The continuum is that of pure water at 25 °C at every temperature, which is a rough stand-in for a hot or concentrated bath, and its own entropy is counted in the energy. Bringing molecules together costs a gas's entropy here, so a barrier from the separate reactants probably grows too fast with temperature, by roughly 15 kJ/mol in 100 K, and these rates give no reliable activation energy."}, "known_errors": "These calculations missed their check against measurements, in every method. On 31 measured rates of molecules in water, ωB97M-V's barriers are 13 kJ/mol (17%) off on average, which is over a hundredfold in rate. It orders 49 of 53 clearly different pairs of molecules' rates rightly, but its differences are about as far off as the measured ones are large. Against 19 etch rates of Si, Ge and their compounds, each taken as one site's barrier, it's 27 kJ/mol (30%) off, and orders only 16 of 21 clear pairs rightly, so it doesn't predict selectivities. Its 22 activation energies are 30 kJ/mol (51%) too low on average. No molecule tested an oxidation, fluoride's attack on Si, or any bond of Si or Ge but Si–O, and nothing tested HfO₂, ZrO₂, a low-k film or any III–V compound but AlN. For metals, ωB97M-V's barriers are 15 kJ/mol (29%) too low on average for eight exchanges on dissolved Al and Ga. Against nine etch rates of metals' oxides they are 44 (54%) too low, and order only 8 of 14 clear pairs rightly. In our own tests, three new searches in place of the one, with an earlier and less thorough way of following them up, moved 102 barriers by 4 kJ/mol (6%) on average, 13 of them by over 10, and by at most 26. Converging and vibrating the structures again in a triple-zeta basis on every atom moved 21 smaller cases' barriers by 1.2 kJ/mol (1.4%) on average, and by at most 4. The forces leave out the grid's response. Adding it, on a finer grid, moved 34 structures' free energies by 0.3 kJ/mol on average (0.4% of a typical barrier), and by at most 3.", "separate_reactants": {"about": "The zero of every level is the cluster alone at 1 mol/L, and the etchant together with its waters at 1 mol/L, each in the continuum. Its metal has taken up no more water there, so the other levels include any that it then binds.", "cluster": {"centre": "Ga2", "centre's_charge": 1.12, "centre's_neighbours": [{"atoms": "Ga2–P5", "group": "PH₂, which leaves", "length_ang": 2.334, "bond_order": 0.93, "charge": -0.23}, {"atoms": "Ga2–O1", "group": "OH", "length_ang": 1.851, "bond_order": 0.69, "charge": -0.94, "hydrogen_bonds_accepted": 0, "angle_from_the_leaving_atom": 122}, {"atoms": "Ga2–O3", "group": "OH", "length_ang": 1.849, "bond_order": 0.69, "charge": -0.94, "hydrogen_bonds_accepted": 0, "angle_from_the_leaving_atom": 123}, {"atoms": "Ga2–O4", "group": "OH₂", "length_ang": 2.085, "bond_order": 0.33, "charge": -0.68, "hydrogen_bonds_accepted": 0, "angle_from_the_leaving_atom": 106}], "highest_filled_eV": -9.185, "lowest_empty_eV": 0.52}, "etchant_with_its_waters": {"molecules": "HF + 2 H₂O", "highest_filled_eV": -11.916}}, "mechanism": "binding first: the metal takes a new group, beside its waters or in place of one, and the bond breaks afterwards", "lowest_path_found": [{"point": "the reactants' complex", "molecules": "GaH₆PO₃ + HF + 2 H₂O", "free_energy_at_25_C_kJ_per_mol": {"ωB97M-V": -7.1, "PBE0-D3(BJ)": -16.6, "r²SCAN-D4": -20.7, "LC-ωPBE-D3(BJ)": -7.7, "CCSD(T)": 1.2, "ωB97M-V in C-PCM": -13.3}, "energy_without_thermal_terms_by_ωB97M-V_kJ_per_mol": -64.9, "centre": "Ga2", "centre's_charge": 1.13, "centre's_neighbours": [{"atoms": "Ga2–P5", "group": "PH₂, which leaves", "length_ang": 2.327, "bond_order": 0.97, "charge": -0.2}, {"atoms": "Ga2–O1", "group": "OH", "length_ang": 1.903, "bond_order": 0.55, "charge": -0.8, "hydrogen_bonds_accepted": 1, "angle_from_the_leaving_atom": 116}, {"atoms": "Ga2–O3", "group": "OH", "length_ang": 1.856, "bond_order": 0.66, "charge": -0.88, "hydrogen_bonds_accepted": 1, "angle_from_the_leaving_atom": 122}, {"atoms": "Ga2–O4", "group": "OH₂", "length_ang": 1.995, "bond_order": 0.41, "charge": -0.71, "hydrogen_bonds_accepted": 0, "angle_from_the_leaving_atom": 112}]}, {"point": "saddle 1", "what": "Between the two ends of its descents, Ga2–F6 forms, Ga2–O4 breaks, H15 moves from F6 to O8 and H19 moves from O8 to O1.", "unstable_mode_per_cm": "180i", "that_mode_mostly_changes": ["O8–H15", "F6–H15", "Ga2–F6"], "free_energy_at_25_C_kJ_per_mol": {"ωB97M-V": 27.0, "PBE0-D3(BJ)": 25.8, "r²SCAN-D4": 13.5, "LC-ωPBE-D3(BJ)": 31.9, "CCSD(T)": 40.8, "ωB97M-V in C-PCM": 19.1}, "energy_without_thermal_terms_by_ωB97M-V_kJ_per_mol": -31.4, "centre": "Ga2", "centre's_charge": 1.08, "centre's_neighbours": [{"atoms": "Ga2–P5", "group": "PH₂, which leaves", "length_ang": 2.332, "bond_order": 0.94, "charge": -0.21}, {"atoms": "Ga2–O1", "group": "OH", "length_ang": 1.876, "bond_order": 0.62, "charge": -0.89, "hydrogen_bonds_accepted": 1, "angle_from_the_leaving_atom": 127}, {"atoms": "Ga2–O3", "group": "OH", "length_ang": 1.867, "bond_order": 0.64, "charge": -0.88, "hydrogen_bonds_accepted": 1, "angle_from_the_leaving_atom": 129}, {"atoms": "Ga2–O4", "group": "OH₂", "length_ang": 2.182, "bond_order": 0.28, "charge": -0.69, "hydrogen_bonds_accepted": 0, "angle_from_the_leaving_atom": 95}, {"atoms": "Ga2–F6", "group": "F", "length_ang": 2.37, "bond_order": 0.19, "charge": -0.58, "hydrogen_bonds_accepted": 1, "angle_from_the_leaving_atom": 86}], "other_changing_bonds": [{"atoms": "F6–H15", "length_ang": 1.144, "bond_order": 0.41}, {"atoms": "O8–H15", "length_ang": 1.213, "bond_order": 0.42}]}, {"point": "intermediate 1", "what": "an intermediate with the bond whole, and a new group other than water on the metal", "molecules": "GaH₅PO₂F + 3 H₂O", "free_energy_at_25_C_kJ_per_mol": {"ωB97M-V": -24.9, "PBE0-D3(BJ)": -29.3, "r²SCAN-D4": -33.9, "LC-ωPBE-D3(BJ)": -21.1, "CCSD(T)": -18.6, "ωB97M-V in C-PCM": -31.3}, "energy_without_thermal_terms_by_ωB97M-V_kJ_per_mol": -89.1, "centre": "Ga2", "centre's_charge": 1.15, "centre's_neighbours": [{"atoms": "Ga2–P5", "group": "PH₂, which leaves", "length_ang": 2.325, "bond_order": 0.97, "charge": -0.2}, {"atoms": "Ga2–O1", "group": "OH", "length_ang": 1.854, "bond_order": 0.66, "charge": -0.89, "hydrogen_bonds_accepted": 1, "angle_from_the_leaving_atom": 124}, {"atoms": "Ga2–O3", "group": "OH₂", "length_ang": 1.982, "bond_order": 0.42, "charge": -0.71, "hydrogen_bonds_accepted": 0, "angle_from_the_leaving_atom": 113}, {"atoms": "Ga2–F6", "group": "F", "length_ang": 1.858, "bond_order": 0.52, "charge": -0.61, "hydrogen_bonds_accepted": 1, "angle_from_the_leaving_atom": 114}]}, {"point": "saddle 2", "what": "Between the two ends of its descents, H18 moves from O8 to P5.", "unstable_mode_per_cm": "1153i", "that_mode_mostly_changes": ["O8–H18", "P5–H18"], "free_energy_at_25_C_kJ_per_mol": {"ωB97M-V": 45.5, "PBE0-D3(BJ)": 27.7, "r²SCAN-D4": 20.0, "LC-ωPBE-D3(BJ)": 32.9, "CCSD(T)": 53.2, "ωB97M-V in C-PCM": 36.6}, "energy_without_thermal_terms_by_ωB97M-V_kJ_per_mol": -8.9, "centre": "Ga2", "centre's_charge": 1.22, "centre's_neighbours": [{"atoms": "Ga2–P5", "group": "PH₃, which leaves", "length_ang": 2.358, "bond_order": 0.78, "charge": 0.02}, {"atoms": "Ga2–O1", "group": "OH", "length_ang": 1.862, "bond_order": 0.64, "charge": -0.9, "hydrogen_bonds_accepted": 1, "angle_from_the_leaving_atom": 106}, {"atoms": "Ga2–O3", "group": "OH", "length_ang": 1.866, "bond_order": 0.62, "charge": -0.9, "hydrogen_bonds_accepted": 1, "angle_from_the_leaving_atom": 111}, {"atoms": "Ga2–F6", "group": "F", "length_ang": 1.84, "bond_order": 0.56, "charge": -0.64, "hydrogen_bonds_accepted": 0, "angle_from_the_leaving_atom": 114}], "other_changing_bonds": [{"atoms": "P5–H18", "length_ang": 1.637, "bond_order": 0.6}, {"atoms": "O8–H18", "length_ang": 1.32, "bond_order": 0.33}]}, {"point": "intermediate 2", "what": "an intermediate with the bond whole, and a new group other than water on the metal", "molecules": "GaH₇PO₃F + 2 H₂O", "free_energy_at_25_C_kJ_per_mol": {"ωB97M-V": -10.5, "PBE0-D3(BJ)": -5.1, "r²SCAN-D4": -19.1, "LC-ωPBE-D3(BJ)": -11.8, "CCSD(T)": 0.7, "ωB97M-V in C-PCM": -18.4}, "energy_without_thermal_terms_by_ωB97M-V_kJ_per_mol": -67.3, "centre": "Ga2", "centre's_charge": 1.25, "centre's_neighbours": [{"atoms": "Ga2–P5", "group": "PH₃, which leaves", "length_ang": 2.642, "bond_order": 0.46, "charge": 0.24}, {"atoms": "Ga2–O1", "group": "OH", "length_ang": 1.851, "bond_order": 0.67, "charge": -0.95, "hydrogen_bonds_accepted": 0, "angle_from_the_leaving_atom": 86}, {"atoms": "Ga2–O3", "group": "OH", "length_ang": 1.865, "bond_order": 0.62, "charge": -0.89, "hydrogen_bonds_accepted": 1, "angle_from_the_leaving_atom": 95}, {"atoms": "Ga2–O4", "group": "OH₂", "length_ang": 2.069, "bond_order": 0.35, "charge": -0.71, "hydrogen_bonds_accepted": 0, "angle_from_the_leaving_atom": 172}, {"atoms": "Ga2–F6", "group": "F", "length_ang": 1.844, "bond_order": 0.53, "charge": -0.65, "hydrogen_bonds_accepted": 0, "angle_from_the_leaving_atom": 86}]}, {"point": "saddle 3", "what": "Between the two ends of its descents, Ga2–P5 breaks.", "unstable_mode_per_cm": "47i", "that_mode_mostly_changes": ["Ga2–P5"], "free_energy_at_25_C_kJ_per_mol": {"ωB97M-V": -15.6, "PBE0-D3(BJ)": -8.4, "r²SCAN-D4": -21.1, "LC-ωPBE-D3(BJ)": -13.5, "CCSD(T)": -6.5, "ωB97M-V in C-PCM": -24.0}, "energy_without_thermal_terms_by_ωB97M-V_kJ_per_mol": -68.7, "note": "By ωB97M-V, with the thermal terms, it lies under a neighbouring minimum, and so is no barrier from that side.", "centre": "Ga2", "centre's_charge": 1.34, "centre's_neighbours": [{"atoms": "Ga2–P5", "group": "PH₃, which leaves", "length_ang": 3.126, "bond_order": 0.23, "charge": 0.13}, {"atoms": "Ga2–O1", "group": "OH", "length_ang": 1.831, "bond_order": 0.7, "charge": -0.93, "hydrogen_bonds_accepted": 0, "angle_from_the_leaving_atom": 86}, {"atoms": "Ga2–O3", "group": "OH", "length_ang": 1.846, "bond_order": 0.65, "charge": -0.89, "hydrogen_bonds_accepted": 1, "angle_from_the_leaving_atom": 86}, {"atoms": "Ga2–O4", "group": "OH₂", "length_ang": 1.983, "bond_order": 0.41, "charge": -0.7, "hydrogen_bonds_accepted": 0, "angle_from_the_leaving_atom": 172}, {"atoms": "Ga2–F6", "group": "F", "length_ang": 1.825, "bond_order": 0.55, "charge": -0.64, "hydrogen_bonds_accepted": 0, "angle_from_the_leaving_atom": 77}]}, {"point": "the products' complex", "molecules": "GaH₄O₃F + H₃P + 2 H₂O", "free_energy_at_25_C_kJ_per_mol": {"ωB97M-V": -27.7, "PBE0-D3(BJ)": -24.3, "r²SCAN-D4": -32.9, "LC-ωPBE-D3(BJ)": -28.2, "CCSD(T)": -22.9, "ωB97M-V in C-PCM": -33.5}, "energy_without_thermal_terms_by_ωB97M-V_kJ_per_mol": -71.5, "centre": "Ga2", "centre's_charge": 1.44, "centre's_neighbours": [{"atoms": "Ga2–P5", "group": "PH₃, which leaves", "length_ang": 4.162, "bond_order": 0, "charge": 0.07}, {"atoms": "Ga2–O1", "group": "OH", "length_ang": 1.826, "bond_order": 0.72, "charge": -0.93, "hydrogen_bonds_accepted": 0}, {"atoms": "Ga2–O3", "group": "OH", "length_ang": 1.834, "bond_order": 0.68, "charge": -0.89, "hydrogen_bonds_accepted": 1}, {"atoms": "Ga2–O4", "group": "OH₂", "length_ang": 1.947, "bond_order": 0.44, "charge": -0.71, "hydrogen_bonds_accepted": 0}, {"atoms": "Ga2–F6", "group": "F", "length_ang": 1.822, "bond_order": 0.57, "charge": -0.64, "hydrogen_bonds_accepted": 0}], "imaginary_modes_counted_as_real_per_cm": ["15i", "13i", "9i"]}], "barrier": {"at_25_C_kJ_per_mol": {"ωB97M-V": 70.4, "PBE0-D3(BJ)": 57.0, "r²SCAN-D4": 54.0, "LC-ωPBE-D3(BJ)": 53.9, "CCSD(T)": 71.9, "ωB97M-V in C-PCM": 67.9}, "range_over_the_methods_kJ_per_mol": 18.0, "that_range_as_percent_of_ωB97M-V's_barrier": 26, "by_ωB97M-V_it_runs": "from intermediate 1 to saddle 2", "its_parts_by_ωB97M-V_kJ_per_mol": {"energy_in_a_vacuum": 88.5, "the_continuum": -8.3, "zero_point_energy": -12.2, "thermal_enthalpy": -2.2, "minus_T_times_entropy": 4.6}, "the_same_rise_by_the_structures'_B3LYP-D4_kJ_per_mol": 56.8}, "rates": [{"celsius": 25, "barrier_by_ωB97M-V_kJ_per_mol": 70.4, "log10_of_the_rate_per_second_with_1_mol_per_L_of_etchant": {"ωB97M-V": 0.5, "PBE0-D3(BJ)": 2.8, "r²SCAN-D4": 3.3, "LC-ωPBE-D3(BJ)": 3.3, "CCSD(T)": 0.2, "ωB97M-V in C-PCM": 0.9}}, {"celsius": 80, "barrier_by_ωB97M-V_kJ_per_mol": 71.1, "log10_of_the_rate_per_second_with_1_mol_per_L_of_etchant": {"ωB97M-V": 2.4, "PBE0-D3(BJ)": 4.3, "r²SCAN-D4": 4.8, "LC-ωPBE-D3(BJ)": 4.8, "CCSD(T)": 2.1, "ωB97M-V in C-PCM": 2.7}}], "net_reaction": {"about": "That bond's reaction with the neutral reagent, between separate molecules in the continuum with no explicit water, each at 1 mol/L but for water, which is pure. Against eight measured equilibria, ωB97M-V's net reactions are 28 kJ/mol (109%) too favourable for the four in which HF replaces a borate's OH, and 6 (47%) off on average for the rest. Against the NBS tables (Wagman et al., J. Phys. Chem. Ref. Data 11, Suppl. 2, 1982), ωB97M-V in SMD hydrates a lone HF 14 kJ/mol (43%) too weakly, and a water 4 kJ/mol (16%) too strongly, which by itself makes the side with HF too high.", "smiles": "F + [OH][Ga]([OH])(<-[OH2])[PH2] >> P + [OH][Ga]([OH])(<-[OH2])[F]", "free_energy_at_25_C_kJ_per_mol": {"ωB97M-V": -60.4, "PBE0-D3(BJ)": -49.2, "r²SCAN-D4": -60.1, "LC-ωPBE-D3(BJ)": -59.2, "CCSD(T)": -55.8, "ωB97M-V in C-PCM": -59.9}, "energy_without_thermal_terms_by_ωB97M-V_kJ_per_mol": -50.4}, "other_saddles_or_held_points": {"about": "These are the structures' own B3LYP-D4 energies, with no thermal terms, above the reactants' complex. None is on the paths above.", "list": [{"between": ["intermediate 2", "an intermediate with the bond whole, and no new group other than water on the metal"], "is_a_saddle": true, "energy_kJ_per_mol": 56.1, "changing_bonds_ang": ["Ga–F 2.60"]}, {"between": ["the reactants' complex", "an intermediate with the bond whole, and no new group other than water on the metal"], "is_a_saddle": true, "energy_kJ_per_mol": 63.5, "changing_bonds_ang": ["P–H 1.59", "F–H 1.28"]}]}, "starts_in_the_search": 9535, "series": ["Ga(OH)₂(H₂O) bound to an element of group V, in which what changes is the group that leaves", "M(OH)₂(H₂O)–PH₂, in which what changes is the element M", "Ga(OH)₂(H₂O)–PH₂ with each etchant"], "structures_ang": {"the separate cluster": ["O -1.151 -0.376 1.801", "Ga -0.416 0.372 0.276", "O -0.012 2.095 0.812", "O 1.518 -0.405 0.326", "P -1.247 -0.120 -1.848", "H -1.547 -1.241 1.620", "H 0.282 2.644 0.070", "H 1.588 -1.322 0.006", "H 1.930 -0.399 1.209", "H -0.044 0.250 -2.509", "H -0.902 -1.498 -1.764"], "the reactants' complex": ["O 0.684 1.405 -1.181", "Ga 0.224 -0.442 -1.211", "O -1.588 -0.391 -0.816", "O 0.947 -1.051 0.546", "P 1.083 -1.675 -2.987", "F 0.651 2.660 0.818", "O 0.156 0.525 2.399", "O -2.426 0.051 1.695", "H 1.506 1.596 -1.658", "H 1.913 -1.155 0.566", "H -2.063 -1.140 -1.207", "H 0.682 -0.442 1.337", "H 0.785 -2.923 -2.374", "H 2.413 -1.625 -2.486", "H 0.672 2.085 -0.105", "H -0.821 0.404 2.272", "H 0.348 1.388 1.967", "H -2.167 -0.102 0.744", "H -3.000 0.831 1.682"], "saddle 1": ["O -1.626 -0.327 -0.294", "Ga -0.251 0.374 0.775", "O 1.070 0.806 -0.470", "O -1.216 2.329 0.675", "P -0.120 0.319 3.102", "F 0.638 -1.822 0.848", "O 1.347 -0.823 -2.573", "O -0.325 -2.378 -1.215", "H -2.431 -0.497 0.217", "H -1.400 2.616 -0.235", "H 1.925 0.962 -0.043", "H -0.696 3.047 1.074", "H 1.267 0.008 3.125", "H 0.077 1.719 3.256", "H 0.233 -2.197 -0.154", "H 1.276 -0.157 -1.830", "H 0.982 -0.380 -3.354", "H 0.283 -1.920 -1.867", "H -1.033 -1.679 -1.038"], "intermediate 1": ["O -0.746 -1.449 1.132", "Ga 0.109 0.153 1.506", "O 1.490 0.199 0.086", "O -1.077 -2.148 -1.441", "P 0.927 0.721 3.607", "F -1.088 1.383 0.796", "O 0.462 -0.040 -2.228", "O -1.225 2.082 -1.799", "H -0.467 -2.165 1.723", "H -0.953 -1.958 -0.470", "H 2.078 0.972 0.117", "H -0.675 -3.018 -1.584", "H 1.913 -0.305 3.585", "H 1.800 1.717 3.086", "H -1.254 1.872 -0.838", "H 1.119 0.122 -0.882", "H -0.099 -0.842 -2.063", "H -2.139 1.987 -2.107", "H -0.175 0.716 -2.226"], "saddle 2": ["O -1.379 -0.402 -1.675", "Ga -1.660 0.624 -0.147", "O -1.694 -0.518 1.328", "O 1.212 -1.064 -2.040", "P 0.175 2.099 -0.017", "F -3.295 1.461 -0.247", "O 0.825 -1.148 2.079", "O 2.253 0.042 0.157", "H -1.980 -1.162 -1.720", "H -2.150 -0.121 2.085", "H 0.883 -2.114 2.124", "H 1.281 -2.029 -2.097", "H 0.179 2.976 -1.118", "H -0.006 2.977 1.067", "H -0.118 -0.951 1.819", "H 1.961 -0.437 -0.675", "H 0.240 -0.874 -1.918", "H 1.467 1.101 0.093", "H 1.806 -0.463 0.900"], "intermediate 2": ["O 1.241 1.038 -0.929", "Ga 0.944 -0.431 0.157", "O -0.604 -0.628 1.178", "O 0.137 -1.533 -1.397", "P 2.285 0.884 2.016", "F 2.221 -1.745 0.369", "O -2.591 0.751 0.010", "O -1.937 -0.274 -2.405", "H 0.892 0.900 -1.822", "H -0.485 -0.360 2.101", "H -0.150 -2.424 -1.139", "H -0.660 -1.086 -1.827", "H 1.853 2.161 2.431", "H 2.479 0.278 3.274", "H -1.893 0.243 0.511", "H -1.663 0.445 -2.994", "H -3.439 0.430 0.351", "H -2.255 0.170 -1.573", "H 3.624 1.182 1.689"], "saddle 3": ["O 1.306 0.916 -1.150", "Ga 0.815 -0.490 -0.084", "O -0.632 -0.445 1.062", "O 0.029 -1.572 -1.549", "P 2.406 0.941 2.194", "F 2.105 -1.702 0.360", "O -2.789 0.621 -0.151", "O -2.090 -0.473 -2.511", "H 1.549 1.696 -0.631", "H -0.425 0.008 1.893", "H -0.195 -2.485 -1.306", "H -0.806 -1.159 -1.974", "H 2.306 2.229 2.777", "H 2.545 0.226 3.409", "H -2.027 0.237 0.363", "H -1.870 0.234 -3.136", "H -3.585 0.226 0.235", "H -2.432 -0.014 -1.695", "H 3.789 1.009 1.893"], "the products' complex": ["O -0.341 -2.614 1.188", "Ga 0.181 -0.866 1.107", "O -0.024 0.119 2.641", "O -0.842 0.005 -0.302", "P -0.128 -1.884 -2.917", "F 1.902 -0.634 0.558", "O 0.185 2.770 2.187", "O -0.347 2.519 -0.440", "H -0.275 -3.044 0.321", "H 0.128 1.802 2.414", "H 0.996 -1.592 -3.729", "H -0.720 -0.442 -1.175", "H 0.286 -3.188 -2.548", "H -0.981 -2.287 -3.973", "H -0.828 -0.114 3.129", "H 0.447 2.705 -0.966", "H -0.090 2.705 0.505", "H -0.636 1.006 -0.421", "H 1.088 3.033 2.419"]}, "run_times": ["search by a learned potential (OrbMol-v2) plus a model of solvation, 6 runs (8 to 19 atoms): 65 to 1,017 s each on 16 vCPUs (AMD EPYC, Intel Xeon).", "convergence of saddles, with the descents to their ends, by B3LYP-D4 in C-PCM water, in PySCF, 5 runs (19 atoms): 332 to 607 s each on 8 vCPUs (AMD EPYC, Intel Xeon).", "relaxation of the lowest candidates by B3LYP-D4 in C-PCM water, in PySCF, 4 runs (19 atoms): 212 to 265 s each on 8 vCPUs (AMD EPYC).", "vibrations by B3LYP-D4 in C-PCM water, in PySCF, 7 runs (19 atoms): 292 to 466 s each on 16 vCPUs (AMD EPYC).", "def2-TZVPD single points in PySCF, in four functionals in SMD water, and in ωB97M-V also in C-PCM and a vacuum, 14 runs (2 to 19 atoms): 11 to 524 s each on 4 vCPUs (AMD EPYC, Intel Xeon).", "relaxation of the lowest candidates by B3LYP-D4 in C-PCM water, in PySCF, 5 runs (2 to 11 atoms): 12 to 141 s each on 4 vCPUs (AMD EPYC).", "vibrations by B3LYP-D4 in C-PCM water, in PySCF, 5 runs (2 to 11 atoms): 7 to 197 s each on 4 vCPUs (AMD EPYC).", "search by a learned potential (OrbMol-v2) plus a model of solvation, 3 runs (2 to 9 atoms): 11 to 130 s each on 4 vCPUs (AMD EPYC)."]}